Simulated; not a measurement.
{"formula": "BaCuAs", "space_group": "P6_3/mmc", "property": "electron–phonon coupling and superconductivity", "method": {"name": "An attempt at harmonic phonons and their coupling to the electrons by linear response in r²SCAN, without spin–orbit coupling, and then at the isotropic Eliashberg equations, with an assumed μ* of 0.13, the conventional value (arXiv:cond-mat/9604124), which we take at the phonons' root mean square energy", "program": "dft"}, "notes": ["The second relaxation and the linear response have no dispersion forces."], "caution": "Some of these results are doubtful; see the notes after them.", "values": {"electron_phonon_coupling_lambda": null, "superconducting_temperature_K": null}, "structure": {"cell": {"a": 4.315, "c": 9.19}, "sites": [["Ba", "2a", 0, 0, 0], ["Cu", "2c", "1/3", "2/3", 0.25], ["As", "2d", "1/3", "2/3", 0.75]], "relaxed_in": "r²SCAN+rVV10", "starting_structure": "a calculated one from the Materials Project"}, "ground_state": {"method": "r²SCAN+rVV10", "program": "dft", "energy_above_hull_meV_per_atom": 0, "magnetic_order": "none"}, "notes_on_the_results": {"notes": ["No value is given. It is a semimetal or a poor metal, with a plasma energy of 0.8 eV in r²SCAN, whose few carriers depend too much on the functional and the mesh.", "The run's numbers follow all the same. They may be far off.", "The DFT code relaxed the crystal again in r²SCAN, where its volume is 1.7% larger. Linear response gave its harmonic phonons and their coupling to the electrons, on a mesh that stands for a supercell 13 Å wide. The electrons' smearing of 0.4 eV, with which the phonons were calculated, can hide a weak charge-density wave. For the sums over the Fermi surface, the phonons and their coupling were interpolated onto a much denser mesh.", "Coupling: λ = 0.08, with 0.06 states per eV per atom at r²SCAN's Fermi level. The phonons that couple have a logarithmic mean of 11.9 meV and a root mean square of 14.4 meV, so λ⟨ω²⟩ = 16 meV². That product goes inversely as the mass of the atoms that move, so it weighs light atoms most, and compares the strength of scattering only between crystals of like masses. The highest phonon is 24.0 meV.", "Phonons under 14.4 meV give half of λ. By wavevector, the 3% of the zone that couples most strongly gives half. The three lowest of the 18 branches give 20%. By the atoms that move, Ba gives 0.03, Cu gives 0.01 and As gives 0.03.", "Transition: the isotropic Eliashberg equations give none down to 0.1 K with an assumed repulsion of μ* = 0.13, or even 0.10.", "The coupling makes the electrons 1 + λ = 1.08 times as heavy, and with that their heat capacity over the temperature is γ = 0.48 mJ/(mol K²) per formula unit. The bands alone give a plasma energy of E = 0.8 eV and a Fermi speed of v = 0.31 × 10⁶ m/s, in the mean over directions. With no isotropic transition, no gap, penetration depth or coherence length is given.", "With an eighth of the points on the mesh for the Fermi surface, λ comes out 1% higher. The full mesh's density of states is within 3% of the converged one. The phonons' own mesh wasn't refined. At q = (0.5, 0, 0) and q = (0.5, 0, 0.5) in the reciprocal axes of the cell that is given, where a distortion would double the primitive cell, the phonons are merely interpolated, so an instability there could be missed."], "on_the_method": {"known_error": "In our tests on 39 superconductors it gave 0.3 to 5.5 times the measured transition temperature, and typically 1.3 times, on 20 its λ was typically 1.5 times the value inferred from experiment, and a few metals that hardly superconduct, or don't, got transitions of up to 12 K. Those runs had passed the checks that this one failed."}}, "run_times": {"this_property": ["r²SCAN single point, 2 runs (6 atoms): 7 s (81 k-points) and 21 s (864 k-points) on 4 vCPUs (Intel Xeon).", "r²SCAN relaxation (6 atoms, 324 k-points, 5 steps): 12 s on 4 vCPUs (Intel Xeon).", "r²SCAN DFPT electron–phonon coupling with its ground state, Boltzmann resistivity and Eliashberg equations (6 atoms, 486 k-points, 18-point q-mesh, 9,216-point fine k- and q-mesh): 32 min on 60 vCPUs (Intel Xeon).", "Together these used 32 vCPU-hours."]}}